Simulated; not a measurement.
{"formula": "AuRhO2", "space_group": "P6_3/mmc", "property": "lattice thermal conductivity", "of": {"temperature_K": 600}, "method": {"name": "the phonons' Boltzmann equation with three-phonon, four-phonon and isotope scattering, and wave-like tunnelling between branches, on forces from r²SCAN", "program": "The DFT code, phono3py 4.13 and FourPhonon 1.3, with our own scripts for the force constants", "known_error": "In our test of r²SCAN near 300 K on 44 crystals that are bonded in three dimensions, it lay typically 13% above single crystals' measured values and 50% above polycrystals', and one in ten was off by a factor of 2."}, "notes": ["The conductivity is a mean over directions, for the perfect lattice as it is at 0 K, whether or not that survives to this temperature.", "The force constants were fitted to the forces in 78 randomly displaced supercells, with Born charges found by perturbation theory with r²SCAN.", "The strongest bonds set the cubic forces' share, which says little of a loosely held atom.", "The carriers' medians are weighted by the heat that each mode carries, and that of the free path needn't be the product of the other two. These medians follow whichever modes still carry the heat, so more scattering can raise them.", "Branches are counted from the lowest at each wavevector.", "The phonons' mesh has 1,445 wavevectors, and a listed mode's share of the heat is that of all its equivalent wavevectors together. The modes nearest Γ also stand for the longer waves that the mesh misses, so their shares, and those of the lowest frequencies, depend on the mesh. The four-phonon rates are sampled at random, so the lifetime and share of a mode that is scattered mostly that way can be far off.", "Tunnelling between branches is in the conductivity, and is left out of the shares of the heat and of the medians.", "The grains' walls are taken to scatter every phonon. The values by axis within one grain include tunnelling.", "The crystal is taken as perfectly ordered, and any mixing of its elements on one kind of site, as in a solid solution, would usually lower the conductivity, and greatly if their masses differ widely.", "Wavevectors q are in the reciprocal axes of the conventional cell.", "The values leave out spin–orbit coupling."], "caution": "Some of these results are doubtful; see the notes after them.", "structure": {"cell": {"a": 3.096, "c": 12.243}, "sites": [["Au", "2c", "1/3", "2/3", 0.25], ["Rh", "2a", 0, 0, 0], ["O", "4f", "1/3", "2/3", 0.0815]], "relaxed_in": "r²SCAN", "starting_structure": "a calculated one from the Alexandria database"}, "values": {"conductivity_W_per_m_K": 29, "conductivity_by_axis_W_per_m_K": {"a": 32, "b": 32, "c": 24}, "isotopically_pure_conductivity_W_per_m_K": 30, "conductivity_in_100_nm_grains_W_per_m_K": 18, "conductivity_by_axis_within_one_100_nm_grain_W_per_m_K": {"a": 21, "b": 21, "c": 12}, "frequency_below_which_heat_is_carried_in_100_nm_grains_cm-1": {"50%": 156, "90%": 264}, "percent_of_heat_by_the_lowest_three_branches_in_100_nm_grains": 14, "lattice_thermal_diffusivity_mm2_per_s": 9.8, "isochoric_heat_capacity_MJ_per_m3_K": 3.02, "heat_carriers": {"median_free_path_nm": 49, "median_speed_km_per_s": 3.1, "median_lifetime_ps": 13, "percent_of_heat_capacity_that_carries_half_the_heat": 3.9}, "frequency_below_which_heat_is_carried_cm-1": {"50%": 124, "90%": 245}, "percent_of_heat_by_frequency_cm-1": {"0 to 50": 26, "50 to 100": 14, "100 to 150": 18, "150 to 200": 19, "200 to 250": 13, "250 to 300": 6, "over 300": 4}, "percent_of_heat_by_branch": {"1": 12, "2": 10, "3": 7, "4": 3, "5": 6, "6": 6, "7 to 24": 56}, "modes_that_carry_the_most_heat": [{"branch": 1, "at": "q = (1/17, 0, 0)", "equivalent_wavevectors": 6, "frequency_cm-1": 14, "speed_km_per_s": 1.9, "lifetime_ps": 850, "percent_of_heat": 3.6}, {"branch": 3, "at": "q = (1/17, 0, 1/5)", "equivalent_wavevectors": 12, "frequency_cm-1": 43, "speed_km_per_s": 4.7, "lifetime_ps": 68, "percent_of_heat": 2.7}, {"branch": 1, "at": "q = (0, 0, 1/5)", "equivalent_wavevectors": 2, "frequency_cm-1": 11, "speed_km_per_s": 2.0, "lifetime_ps": 1600, "percent_of_heat": 1.8}, {"branch": 2, "at": "q = (0, 0, 1/5)", "equivalent_wavevectors": 2, "frequency_cm-1": 11, "speed_km_per_s": 2.0, "lifetime_ps": 1600, "percent_of_heat": 1.8}, {"branch": 3, "at": "q = (1/17, 0, 0)", "equivalent_wavevectors": 6, "frequency_cm-1": 33, "speed_km_per_s": 4.0, "lifetime_ps": 92, "percent_of_heat": 1.6}, {"branch": 2, "at": "q = (1/17, 0, 1/5)", "equivalent_wavevectors": 12, "frequency_cm-1": 25, "speed_km_per_s": 2.7, "lifetime_ps": 120, "percent_of_heat": 1.6}, {"branch": 1, "at": "q = (1/17, 0, 2/5)", "equivalent_wavevectors": 12, "frequency_cm-1": 28, "speed_km_per_s": 2.3, "lifetime_ps": 170, "percent_of_heat": 1.3}, {"branch": 5, "at": "q = (1/17, 0, 2/5)", "equivalent_wavevectors": 12, "frequency_cm-1": 69, "speed_km_per_s": 5.3, "lifetime_ps": 24, "percent_of_heat": 1.0}], "heat_capacity_weighted_anharmonic_linewidth_percent_of_frequency": 1.1, "cubic_forces_at_classical_thermal_displacements_percent_of_harmonic": 20, "four_phonon_percent_of_heat_carrying_phonons_scattering": 17, "tunnelling_percent_of_conductivity": 1}, "ground_state": {"method": "r²SCAN", "program": "dft", "energy_above_hull_meV_per_atom": 58, "magnetic_order": "none"}, "notes_on_the_results": {"notes": ["The conductivity would be 35% higher without four-phonon scattering, and 4% lower in the relaxation-time approximation. The rise without four-phonon scattering is more than those collisions' share suggests, partly since it rests on modes with little other scattering, which are sampled coarsely.", "Our own correction for the longest sound waves, which phono3py's mesh samples poorly, gives 6% of the conductivity.", "By the fitted force constants, the lowest optical mode at Γ is 49 cm⁻¹, moving the atoms mostly perpendicular to c, with 79% of its kinetic energy on Rh and 21% on O; and the lowest mode of the waves that double the cell, at A, is 27 cm⁻¹, moving the atoms mostly perpendicular to c, with 49% of its kinetic energy on Au, 39% on Rh and 12% on O. Under 40 cm⁻¹ the fit can be off by tens of cm⁻¹, and can hide a weak instability. A mode can be low because its atoms are heavy, so these shares needn't show which atom is held most loosely.", "A separate calculation of its harmonic spectrum, by frozen waves, found no imaginary mode at its own wavevectors.", "The remaining notes are on the crystal's structure and ground state.", "In our tests on compounds of Rh, Ir, Pd, Pt or Au with oxygen or a halogen, so narrow a gap in r²SCAN was typically 45 to 65% narrower than HSE06's, which may itself be too wide."]}, "run_times": {"this_property": ["Drawing of randomly displaced supercells: 1 s on 4 vCPUs (AMD EPYC).", "r²SCAN single point, 48 runs: from 11 s (24 atoms, 18 k-points) to 51 s (40 atoms, 12 k-points) on 4 vCPUs (AMD EPYC), summing to 22 min.", "r²SCAN single point, 34 runs: from 8 s (32 atoms, 24 k-points) to 22 s (40 atoms, 24 k-points) on 16 vCPUs, summing to 8.2 min.", "r²SCAN DFPT permittivity and Born charges with their ground state (8 atoms, 300 k-points, further k-points of its own for the field's response): 13 s on 16 vCPUs (AMD EPYC).", "phono3py and FourPhonon, phonon Boltzmann transport with three-phonon scattering and randomly sampled four-phonon processes, after a fit of force constants to given forces (8 atoms, 1,445 three-phonon q-points): 4.3 min on 16 vCPUs (AMD EPYC).", "Together these used 4.9 vCPU-hours."]}}